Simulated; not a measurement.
{"formula": "Ca2SnO4", "space_group": "Imma", "property": "point defect", "of": {"defect": "Sn on Ca's site", "site": ["Ca", "4a", 0, 0, 0]}, "method": {"name": "r²SCAN supercell at one k-point, searched from several starting structures in PBEsol, relaxed in VASP, given its energies by single points in our DFT code, corrected for its size, and set against HSE06's band edges", "program": "VASP 6.6.1 for the supercells' structures, with our DFT code for their energies, our DFT code for the band edges and the permittivity, and pydefect 0.10.1 for the correction", "known_error": "This sort of defect wasn't checked systematically, but donors' levels deeper than 0.1 eV were 0.4 eV from measured ones on average, and anion vacancies' 0.6 eV; formation energies were 0.5 eV off for Schottky and Frenkel pairs, nearly all in halides, and a like calculation of neutral oxygen vacancies was 0.8 eV off. All those tests but the oxygen vacancies' had VASP's energies for the supercells, and not our DFT code's. The cells weren't relaxed again in our DFT code, which would usually change the energies only slightly."}, "notes": ["Charges from +2 to 0 were calculated, in a supercell of 70 atoms whose images lie 9.5 Å apart. There, at one mean-value k-point, away from Γ, VASP relaxed eleven defect structures with PBEsol, and then, with r²SCAN, the best at each charge that the defect held. A relaxation stops, often at its first step in the second functional, once it is predicted to gain under 4 meV more in the first or 8 meV in the second, and that gain is counted. One that runs out of steps may have up to 50 meV left. The size correction (after Kumagai and Oba) uses a static permittivity of 8.2 to 10.6 by axis. Of two sites it is on the one that is lowest at a charge of +2, by 1.25 eV in PBEsol. Its other charges were started only there, and on another site its levels may differ.", "The remaining notes are on the crystal's structure and ground state.", "The gap in r²SCAN is typically 20 to 30% too narrow, by our tests."], "caution": "Some of these results are doubtful; see the notes after them.", "structure": {"cell": {"a": 6.474, "b": 6.645, "c": 9.523}, "sites": [["Ca", "4a", 0, 0, 0], ["Ca", "4e", 0, 0.25, 0.6114], ["Sn", "4c", 0.25, 0.25, 0.25], ["O", "8h", 0, 0.0373, 0.2486], ["O", "8i", 0.24, 0.25, 0.0364]], "relaxed_in": "r²SCAN", "starting_structure": "a guess, made by putting other elements into another crystal's structure, and relaxing or resizing it with learned potentials"}, "values": {"host_band_gap_eV": 3.74, "stable_charges": [2, 1], "further_charges_may_be_stable": true, "transition_levels": [{"charges": "+2/+1", "above_valence_band_eV": null, "below_conduction_band_eV": null}], "formation_energy_with_fermi_level_at_valence_band_top_eV": {"+2": -5.36, "+1": null}, "formation_energy_with_fermi_level_in_mid_gap_eV": -1.62, "growth_for_these_energies": {"favours_the_defect": "most", "chemical_potentials_from_elements_at_0_K_eV": {"Sn": 0.0, "Ca": -3.41}, "in_equilibrium_with": ["the phases into which the crystal would decompose, in its place", "elemental Sn", "solid CaO from the Materials Project", "solid CaSnO₃ from the Materials Project"]}, "opposite_growth": {"chemical_potentials_from_elements_at_0_K_eV": {"Sn": -3.86, "Ca": -5.34}, "in_equilibrium_with": ["the phases into which the crystal would decompose, in its place", "O₂ gas at 1000 K and 1 bar", "solid CaO from the Materials Project", "solid CaSnO₃ from the Materials Project"], "adds_to_formation_energy_eV": 1.93}, "unpaired_electrons": {"+2": 0, "+1": 1}}, "ground_state": {"method": "r²SCAN", "program": "our DFT code", "energy_above_hull_meV_per_atom": 77, "magnetic_order": "none"}, "notes_on_the_results": {"notes": ["Aligned by the mean electrostatic potential, HSE06's valence-band top lies 0.78 eV below r²SCAN's, and its conduction-band bottom 0.26 eV above r²SCAN's, whose gap is 2.69 eV with the supercell's settings. These values leave out spin–orbit coupling, which hardly changes the ground state's gap. Unless it is said below, a deep level stays put while those edges move, so its depth changes by that edge's shift.", "The formation energies and levels are from single points in our DFT code with r²SCAN, at the same k-point, on the structures that VASP relaxed: the perfect cell's and the defect's at charges of +2, +1 and 0, and also as the trapped electron distorts it. The elements' energies are our DFT code's too, as the chemical potentials are. The structures, the spins, the orbitals that decide which states count, the band masses and the relaxation that follows a capture are VASP's. So are r²SCAN's own gap and band edges above.", "It isn't known whether the defect can turn negative.", "At a charge of +2, it has 6 O at 2.06 to 2.15 Å, where Ca had 6 O at 2.30 to 2.38 Å. At a charge of +1 the defect has the localised electron. 29% of its orbital is on one Sn, with 25% in all on four O nearby. The Sn's 6 bonds to O, of 2.02 to 2.22 Å, lengthen by between 0.05 and 0.22 Å.", "These energies put the crystal 51 meV per atom above its competing phases of other formulas, so it is taken as level with them, which narrows the chemical potentials' range or fixes them.", "The following capture's numbers are only for information, and aren't settled, since the energy of one of its two charges isn't. At a charge of +1 the defect can capture a hole from the valence-band top, which frees 3.20 eV. The atoms then move, by 1.9 amu^½ Å in mass-weighted distance, and give 0.94 eV to phonons, so the emission peaks at 2.26 eV. Of that relaxation, 0.34 eV is the correction for the cell's size, mostly for the ions' polarisation beyond it. The motion and its forces are only those within the cell. By the forces that set off that motion, the phonons' mean energy is 55 meV, and so the Huang–Rhys factor is 17. That makes the band 0.54 eV wide at half its height in the cold, and 0.60 eV at 300 K. The two states' parabolas cross 1.4 eV up, which is the classical barrier to capture without light. Any error in HSE06's gap passes into these energies.", "These further numbers aren't settled. A state at a charge of 0 isn't counted, since this method can't put a further, loosely held electron on the same footing as the trapped first one. If it is counted, then by r²SCAN's own states, at +2, +1 and 0, without the trapped one, (+1/0) lies 0.14 eV inside the conduction band. A carrier in a wide orbital is counted from its band edge there, and moves with it from r²SCAN to HSE06. The energy of so spread an electron depends on the cell. At its one k-point, the perfect crystal's lowest empty level lies 0.56 eV above the conduction-band bottom.", "At a charge of +1 the electron is loosely trapped. In our tests such ones came out up to 1.1 eV deeper than in HSE06, so that charge's energy and levels aren't settled. Whether a charge more negative than +1 is stable isn't known, since that turns on an energy that this method can't give.", "These numbers aren't settled, and are only for information. With the Fermi level at the valence-band top, the formation energy came out at −2.16 eV at a charge of +1 and 1.51 eV or less at 0. A bound isn't a run's energy, but that of the next charge with a weakly bound carrier added. A localised carrier's energy is from an orbital of the distorted cell without it, and moves with its band edge from r²SCAN to HSE06. Counted from the valence-band top, the runs put the level (+2/+1) at 3.20 eV.", "O₂ is taken as no richer than at 1000 K and 1 bar, and all else is at 0 K. With the Fermi level less than 2.68 eV above the valence-band top its energy is below zero, so it would form until it had pushed the Fermi level back. No growth is in equilibrium with so unstable a crystal. Its own atoms' chemical potentials are on average 0.05 eV higher than those that are used, and one element's may be many times that, which would shift the formation energies, but not the levels.", "Only the nearest neighbours are listed, so longer bonds may be left out. HSE06 often makes so wide a gap too narrow, by a few tenths of an eV or, in the widest, by over 2 eV, so levels may lie further from one edge or both than is given, and one just inside the true gap may be missed. The edges' error also passes into the formation energies of charged states, and of those with a shallow or localised carrier.", "The remaining notes are on the crystal's structure and ground state.", "The crystal lies 77 meV per atom above another structure of this formula, a measured one (COD 1529022) in space group Pbam."]}, "run_times": {"this_property": ["Our DFT code, r²SCAN single point (14 atoms, 48 k-points): 10 s on 4 vCPUs (AMD EPYC).", "Our DFT code, HSE06 single point with band energies (14 atoms, 48 k-points, bands at 2 k-points): 51 s on 16 vCPUs (AMD EPYC).", "Our DFT code, r²SCAN single point with band energies (14 atoms, 5×5×5 k-mesh, bands at 4 k-points): 15 s on 4 vCPUs (AMD EPYC).", "Our DFT code, r²SCAN DFPT Γ-point phonons, permittivity and Born charges with their ground state (14 atoms, 48 k-points, further k-points of its own for the field's response): 21 s on 16 vCPUs (AMD EPYC).", "pydefect, finite-size charge corrections, 15 runs: 2 to 6 s each on 4 vCPUs (AMD EPYC), summing to 47 s.", "Our DFT code, r²SCAN single point, 5 runs (70 atoms, 1 k-point): from 20 s (charged cell) to 51 s (spin-polarised, charged cell) on 4 vCPUs (Intel Xeon), summing to 3.0 min.", "Our DFT code, r²SCAN single point with band energies (14 atoms, 5×5×5 k-mesh, bands at 15 k-points): 23 s on 4 vCPUs (Intel Xeon).", "Its runs, timed or not, include those on the perfect crystal, and any on an element, but not those behind its hull of competing phases."]}}